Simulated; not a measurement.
{"step": "AlH2I* → AlHI* + H*", "face": "NiAl(110)", "about": "Part of a network of reactions for the thermal atomic layer deposition of NiAl on itself. The slab was cut from the crystal at rev-vdW-DF2's lattice (a = 2.881 Å), and is 6.2 Å thick, with its lowest 50% of atoms held and Al and Ni outermost. In rev-vdW-DF2 it had the lowest surface energy of 8 endings of 5 low-index faces that aren't polar, each in its smallest cell, at chemical potentials midway between those of the film's equilibria with its two neighbouring solids. In rev-vdW-DF2's tests of this slab with Cl, CO and an adatom, a finer k-mesh than the energies' moved an energy of adsorption by up to 0.02 eV (1.2%), a wider cell (where the site was the same) by 0.01 eV (1.1%), and more held layers by 0.04 eV (2.9%), where the percentages are of those energies' mean size.", "method": "Plane-wave PAW DFT in our DFT code. rev-vdW-DF2 made the structures and vibrations, from starts that learned potentials proposed, and r²SCAN+rVV10, optB88-vdW and RPBE are single points on those structures. optB88-vdW is close kin to rev-vdW-DF2, so their agreement shows little, and RPBE has no dispersion, so it binds large fragments too weakly. A star marks what is adsorbed. Each fragment is alone in its cell on a clean face, where a film that grows is crowded and rough. Energies are electronic, with no zero-point energy unless they say so. The slab is Al32Ni32, with its lowest 32 atoms held, in a cell of 0.94 nm² by 22.5 Å, with a dipole correction. Its k-mesh is 2×2 shifted for structures and 3×3 for energies, which are extrapolated from a Gaussian smearing of 0.2 eV. Each energy had a search for lower electronic states. rev-vdW-DF2's also tested for a magnet, and the other methods have spin only where it found one. Wavenumbers are with the slab held still, so by the reduced mass the stretch of a bond to one of its atoms is too low, by up to about half where that atom is much the lighter. Reactants and products are each at their lowest found, and apart, from runs that aren't among those timed here. Free molecules and solids were relaxed in rev-vdW-DF2 too, in cells and meshes of their own, and each method has one cutoff for them and the slab. Atoms count as bonded within 1.22 times the sum of their covalent radii plus 0.1 Å, and hollows of different stacking aren't told apart.", "search": "The learned potential PET-MAD began 18 scans and 40 guesses with the bonds half made, and refined the lowest, which it also tried at 24 other places. Another learned potential climbed from 32 copies of the lowest tops. DFT tried 3 of the lowest paths, and a lower one may exist. Moves between sites and conformers are taken to be faster than the step. One calculator jumped between all these structures, which is the likely cause of any warning on its trajectory's energy.", "known_errors": ["Against 15 barriers of small molecules on Ru, Rh, Ir and NiAl, derived from measurements (three are those of functionals that match molecular beams, one of them RPBE), the mean absolute error was 0.41 eV (46% of the mean size) in rev-vdW-DF2, 0.50 (55%) in r²SCAN+rVV10, 0.35 (39%) in optB88-vdW and 0.16 (18%) in RPBE. On average rev-vdW-DF2 put the 7 from the gas 0.56 eV (77%) too low, the 5 splittings on the surface 0.29 eV (31%) too low and the 3 recombinations 0.28 eV (22%) too high. In rev-vdW-DF2, 29 differences between them of over 0.2 eV (0.87 on average) were 58% off, and 86% had the right sign. So rev-vdW-DF2 missed our pass mark (0.2 eV and 25%, with differences under 50% off and 85% right in sign). RPBE met it. Trends between faces are barely tested. No measured case had a halogen, a precursor or a large ligand, or was on Mo or a silicide.", "In all 26 whole reactions that were checked against tabulated enthalpies (of metal halides, carbonyls and RuO₄), all four methods put the way from the gaseous precursor to the film too far uphill, by a mean 1.6 to 1.9 eV a molecule (47% to 57% of the mean size). Their spread doesn't show this error, and how it's shared among the steps is unknown.", "A random 162 steps were searched again on PET-MAD alone, about three times as hard and from another seed. In rev-vdW-DF2 its top was over 0.1 eV lower (about 14% of a typical barrier) in 24, and that much higher in 11. Only 10 of the lower ones were converged saddles that lead to the products, and those were at most 0.5 eV lower.", "As a test of the program alone, VASP made r²SCAN+rVV10 single points on the same structures for 1099 steps of smaller fragments without spin. Its barriers differed from our DFT code's by a mean 0.004 eV (0.6% of their mean size), and by at most 0.03."], "outcome": "The top is a saddle that was converged on DFT's forces, with a negative curvature along its mode. DFT relaxations from its two sides gave the structures before and after it. Those could stop at 0.05 eV/Å, so either may be a shelf and no true minimum.", "top_above_the_reactants_eV": {"rev-vdW-DF2": 0.03, "r²SCAN+rVV10": -0.03, "optB88-vdW": 0.11, "RPBE": -0.01, "range": "0.14 eV, of values near zero (0.14 eV without RPBE)"}, "top_above_the_free_molecule_eV": {"rev-vdW-DF2": -2.06, "r²SCAN+rVV10": -2.51, "optB88-vdW": -1.9, "RPBE": -1.48, "range": "1.03 eV, 52% of their mean size (0.61 eV without RPBE)", "signs": "agree"}, "reaction_energy_eV": {"rev-vdW-DF2": -0.23, "r²SCAN+rVV10": -0.32, "optB88-vdW": -0.14, "RPBE": -0.26, "range": "0.18 eV, 76% of their mean size (0.18 eV without RPBE)", "signs": "agree"}, "rates": {"about": "By transition-state theory, at kT/h over the highest in free energy of the top and the two sides, with no tunnelling, diffusion or count of equivalent paths. Where two fragments meet, a constant is per site, and is to be multiplied by both coverages. The adsorbate's atoms vibrate harmonically on a rigid slab, with imaginary modes and those under 50 cm⁻¹ raised to that, which understates the entropy of what is loosely bound.", "°C": [200, 300, 400], "forward": {"rev-vdW-DF2_zero_point_change_to_the_top_eV": -0.07, "rev-vdW-DF2_prefactor_over_the_top_at_300_°C_per_s": "2.5e+13", "log10_rate_constant_per_s": {"rev-vdW-DF2": [13.0, 13.1, 13.1], "r²SCAN+rVV10": [13.0, 13.1, 13.1], "optB88-vdW": [13.0, 13.1, 13.1], "RPBE": [13.0, 13.1, 13.1], "range": [0.0, 0.0, 0.0], "range_without_RPBE": [0.0, 0.0, 0.0]}}, "backward": {"rev-vdW-DF2_zero_point_change_to_the_top_eV": -0.04, "rev-vdW-DF2_prefactor_over_the_top_at_300_°C_per_s": "1.5e+13", "log10_rate_constant_per_s": {"rev-vdW-DF2": [10.0, 10.5, 10.9], "r²SCAN+rVV10": [8.9, 9.7, 10.2], "optB88-vdW": [10.8, 11.2, 11.5], "RPBE": [9.6, 10.2, 10.7], "range": [1.9, 1.5, 1.3], "range_without_RPBE": [1.9, 1.5, 1.3]}}, "from_the_gas": {"about": "Of an ideal gas that is trapped at every collision, and then either leaves or takes this step, on 15 sites a nm².", "collisions_per_site_and_s_at_10_Pa": [6500.0, 5900.0, 5400.0], "log10_chance_per_collision": {"rev-vdW-DF2": [0.0, 0.0, 0.0], "r²SCAN+rVV10": [0.0, 0.0, 0.0], "optB88-vdW": [0.0, 0.0, 0.0], "RPBE": [0.0, 0.0, 0.0], "range": [0.0, 0.0, 0.0], "range_without_RPBE": [0.0, 0.0, 0.0]}}}, "in_rev-vdW-DF2": {"apart": {"AlH2I*": "Al to 2 Al and 2 Ni; H to 1 Ni; H to 1 Al", "AlHI*": "Al to 2 Al and 2 Ni; H to 1 Ni", "H*": "H to 1 Al and 2 Ni"}, "along_the_path": {"before": {"eV_against_the_top_on_the_structures_mesh": -0.02, "parting_Al1–H3_Å": 1.9, "bonded": "Al to 2 Al and 2 Ni; H to 1 Ni (×2)"}, "top": {"eV_against_the_top_on_the_structures_mesh": 0.0, "parting_Al1–H3_Å": 2.24, "bonded": "Al to 2 Al and 2 Ni; H to 1 Ni (×2)"}, "after": {"eV_against_the_top_on_the_structures_mesh": -0.19, "parting_Al1–H3_Å": 3.03, "bonded": "Al to 2 Al and 2 Ni; H to 1 Ni; H to 1 Al and 2 Ni"}}, "at_the_top": {"bonds_to_the_slab_Å": {"Al1–Ni(s)": [2.34, 2.35], "Al1–Al(s)": [2.76, 2.87], "H2–Ni(s)": [1.54], "H3–Ni(s)": [1.53]}, "own_bonds_Å": {"Al1–H2": 1.89, "Al1–I4": 2.48}, "bader_charge_e": 0.18, "bader_charges_e": {"Al1": 1.61, "H2": -0.42, "H3": -0.33, "I4": -0.69}, "work_function_eV": {"clean": 4.89, "with_it": 4.99}, "d_band_centre_of_the_bonded_atoms_when_clean_eV": -1.53, "largest_move_of_a_slab_atom_Å": 0.23, "wavenumbers_cm-1": "263i 17 28 101 119 209 243 317 435 763 1661 1703", "structure_Å": "Al1 0.00 0.00 1.80; H2 -1.18 -1.45 1.56; H3 0.72 2.06 1.28; I4 0.08 0.21 4.27; Al(s) 1.66 -1.22 -0.03; Al(s) -1.82 1.20 -0.07; Ni(s) -0.96 -1.23 0.04; Ni(s) 0.78 1.24 -0.01"}}, "notes": ["No barrier was sought between the gas and its adsorbed state.", "In r²SCAN+rVV10 the top lies below the reactants or the products, so the barrier is only the rise to the higher of those."], "run_times": ["a search for a fragment's poses with the learned potential PET-MAD (68 atoms): 166 s on 16 vCPUs (AMD EPYC).", "a search for a step's saddles with the learned potential PET-MAD (68 atoms): 555 s on 16 vCPUs (AMD EPYC).", "rev-vdW-DF2 search for a saddle and its ends in our DFT code, with the learned potential PET-MAD choosing the steps, 2 runs (68 atoms): 215 to 297 s each on 16 vCPUs (AMD EPYC).", "rev-vdW-DF2 relaxation of a slab in our DFT code (64 atoms): 23 s on 16 vCPUs (AMD EPYC).", "rev-vdW-DF2 single point on a slab in our DFT code, with a search for lower electronic states, 3 runs (64 to 68 atoms): 11 to 229 s each on 16 vCPUs (AMD EPYC).", "r²SCAN+rVV10 single point on a slab in our DFT code, with a search for lower electronic states, 2 runs (64 to 68 atoms): 71 to 117 s each on 16 vCPUs (AMD EPYC).", "optB88-vdW single point on a slab in our DFT code, with a search for lower electronic states, 2 runs (64 to 68 atoms): 18 to 37 s each on 16 vCPUs (AMD EPYC).", "RPBE single point on a slab in our DFT code, with a search for lower electronic states, 2 runs (64 to 68 atoms): 17 to 38 s each on 16 vCPUs (AMD EPYC).", "searches for saddles and their ends with a learned potential, and not DFT (68 atoms): 9 s on one shared H100.", "rev-vdW-DF2 force constants of an adsorbate by finite differences in our DFT code (68 atoms): 243 s on 16 vCPUs (AMD EPYC)."]}